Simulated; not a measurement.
{"subject": "Segregation of Zn in place of Sc to the Σ5 (210)[001] symmetric tilt boundary of Al3Sc (L12)", "series": ["Guests in place of Sc at the Σ5 (210)[001] symmetric tilt boundary of Al3Sc (L12), in which the guest changes", "Zn in place of Sc at the grain boundaries of Al3Sc (L12), in which the boundary changes"], "method": "Plane-wave PAW r²SCAN, at a cutoff of 360 eV, with no spin–orbit coupling, zero-point energy or entropy. The periodic cell has 168 sites and one guest for every 1.12 nm² of the boundary, 9.1 Å from its images. Its size is fixed, and its second boundary, whose atoms are held, is 13.2 Å away. The learned potential PET-MAD proposed forms at the boundary from 23 starts. r²SCAN relaxed 3 of those forms, mostly the likeliest to be lowest. The perfect crystal, in a cell of 108 sites, was searched likewise. Throughout, the perfect crystal included, the guest replaces one Sc atom. It may prefer another sort of site, which isn't compared here. A guest beside a vacancy wasn't tried, and a large one may lie lower there. Relaxations ran to 0.015 eV/Å, looser than the program's default, on 3 k-points with a Gaussian smearing of 0.25 eV. Each energy is a single point on 18 k-points, at a smearing of 0.15 eV, with a search for lower electronic states, extrapolated to no smearing. In those the program solves a few k-points and interpolates to the rest, which isn't its default, and the search's trials take a coarser mesh. The other cells' meshes are about as dense. The other methods are such single points on r²SCAN's lowest structures, scaled to their own volume of Al3Sc: PBEsol (300 eV, lengths × 0.9961) and RPBE (300 eV, lengths × 1.0128). Neighbours are an element's atoms up to 1.25 times as far as its nearest. A Bader charge is left out where the program warned that the basins are ill-defined. A segregation energy is a form's energy less that of the guest's lowest form in the perfect crystal, so a negative one means that the boundary binds it. Whether the guest would dissolve or precipitate isn't tested.", "known_errors": "In our tests on 6 cases in conducting compounds, twice the area moved the lowest segregation energy by 0.03 eV on average (3% of the mean size, and at most 0.05 eV), and the change in the work of separation by 0.02 eV on average (2% of the mean size, and at most 0.03 eV). Harder searches on other potentials found a form over 0.05 eV lower, in the bulk or at the boundary, in 1 of 20 random cases, and on the faces in 1 of 20. The wider cells were of NiAl, RuAl and TiN, the searches were in those, ZrN and TaN, and neither had a silicide or an antisite.", "lab_check": "Too few measurements could be compared to pass or fail our segregation energies in conducting compounds. Against the only one, a loosely measured free energy in NiAl, r²SCAN bound the guest too strongly, by 438% of the measured size.", "clean_boundary": {"method": "r²SCAN", "crystal": "L12", "sigma": 5, "disorientation_deg": 36.87, "energy_J_m2": 0.9, "excess_volume_A": 0.41, "work_of_separation_J_m2": 2.28, "roomiest_hole_radius_A": 2.34, "roomiest_hole_radius_in_the_bulk_A": 2.04, "repeat_in_coincidence_cells": 1, "found_by": "A search of 1,721 trials on interatomic potentials, ranked by the learned PET-MAD, varied the grains' slide, the boundary's number of atoms and its repeat, at the crystal's composition. r²SCAN relaxed the lowest candidates, and this is the lowest of those that ended soundly, or the simplest that ties with it. Another form lies within 3% of its energy."}, "in_the_perfect_crystal": [{"form": "in place of Sc", "r²SCAN": {"site_without_the_guest": {"neighbours": "12 Al at a mean 2.89 Å", "Voronoi_volume_A3": 17.1}, "guest_to_neighbours_A": {"Al": [2.84, 2.84, 2.84, 2.84, 2.84, 2.84, 2.84, 2.84, 2.84, 2.84, 2.84, 2.85]}, "guest_Voronoi_volume_A3": 16.2, "largest_move_of_the_host_A": 0.05, "guest_Bader_charge_e": -0.33}}], "at_the_boundary": [{"form": "off its site, 1.1 Å from the plane, with one Sc site (the tightest) left empty 2.0 Å away", "such_places_per_nm2": 5.36, "r²SCAN": {"site_without_the_guest": {"neighbours": "11 Al at a mean 2.89 Å", "Voronoi_volume_A3": 18.4}, "guest_off_that_site_A": 1.97, "guest_to_neighbours_A": {"Al": [2.58, 2.59, 2.6, 2.6, 2.61, 2.61, 3.19], "Sc": [2.82, 2.83]}, "guest_Voronoi_volume_A3": 17.0, "largest_move_of_the_host_A": 0.14, "segregation_energy_eV": -0.98}}, {"form": "off its site, 0.4 Å from the plane, with one Sc site (the roomiest) left empty 2.1 Å away", "such_places_per_nm2": 5.36, "r²SCAN": {"site_without_the_guest": {"neighbours": "13 Al at a mean 3.08 Å and 7 Sc at a mean 4.34 Å", "Voronoi_volume_A3": 20.7}, "guest_off_that_site_A": 2.1, "guest_to_neighbours_A": {"Al": [2.51, 2.51, 2.63, 2.63, 2.65, 2.99, 3.0], "Sc": [2.71, 2.94]}, "guest_Voronoi_volume_A3": 18.2, "largest_move_of_the_host_A": 0.31, "segregation_energy_eV": -0.68}}], "lowest_form": {"segregation_energy_eV": {"r²SCAN": -0.98, "PBEsol": -0.85, "RPBE": -0.74}, "agreement": "The methods agree on the sign. In r²SCAN, PBEsol and RPBE the boundary binds the guest. They span 0.24 eV, or 24% of the largest."}, "cohesion": {"method": "The cell is parted at the weakest cut that was found for the clean boundary (others may be as weak) by 13 Å of vacuum, with a dipole correction, and relaxed. The change in the work of separation is the guest's energy on the faces less that in its lowest form at the boundary (Rice and Wang's measure), so a positive one strengthens it and a negative one embrittles it. This is ideal brittle parting, with no plasticity, and it matters only as far as the guest gathers there. r²SCAN relaxed 4 of the potential's forms on the faces.", "lab_check": "Too few measurements could be compared to pass or fail our changes to cohesion in conducting compounds. r²SCAN had the right sign for 0 of 2 guests that mechanical tests find to strengthen NiAl's boundaries, or for 2 of 2 with the guest left where the cut finds it. No other compound was checked.", "with_the_guest_in_its_lowest_form_on_or_just_under_either_face": {"form": "0.5 Å beyond the outermost plane of a face that ends in Al, with one Sc site left empty 3.6 Å away", "r²SCAN": {"site_without_the_guest": {"neighbours": "8 Al at a mean 2.91 Å"}, "guest_off_that_site_A": 3.64, "guest_to_neighbours_A": {"Al": [2.56, 2.59, 2.59, 2.6, 2.6]}, "largest_move_of_the_host_A": 0.33, "guest_Bader_charge_e": -1.03, "change_in_work_function_eV": 0.19, "segregation_energy_eV": -1.19}, "change_in_work_of_separation_eV_per_guest": {"r²SCAN": -0.21, "PBEsol": -0.19, "RPBE": -0.3}, "at_this_coverage": {"r²SCAN": {"J_m2": -0.03, "percent_of_the_clean_work": -1.3}}, "agreement": "The methods agree on the sign. In r²SCAN, PBEsol and RPBE it lowers the work of separation of the boundary. They span 0.11 eV, or 37% of the largest."}, "with_the_guest_left_where_that_cut_finds_it": {"form": "0.9 Å beneath the outermost plane of a face that ends in Al, though open to the vacuum, with one Sc site left empty 1.9 Å away", "r²SCAN": {"site_without_the_guest": {"neighbours": "11 Al at a mean 2.88 Å", "Voronoi_volume_A3": 18.4}, "guest_off_that_site_A": 1.93, "guest_to_neighbours_A": {"Al": [2.55, 2.55, 2.57, 2.58], "Sc": [3.05]}, "largest_move_of_the_host_A": 0.13, "guest_Bader_charge_e": -0.95, "change_in_work_function_eV": 0.05, "segregation_energy_eV": -0.96}, "change_in_work_of_separation_eV_per_guest": {"r²SCAN": 0.02, "PBEsol": 0.05, "RPBE": -0.1}, "at_this_coverage": {"r²SCAN": {"J_m2": 0.0, "percent_of_the_clean_work": 0.1}}, "agreement": "In RPBE it lowers the work of this parting, which isn't the easiest. In r²SCAN and PBEsol the value is within 0.05 eV of zero. They span 0.15 eV, or 150% of the largest."}}, "structure": {"about": "The lowest form at the boundary, relaxed in r²SCAN, in Å, from the guest outwards. The boundary is normal to z.", "cell": [[12.26, 0.0, 0.0], [0.0, 9.138, 0.0], [0.0, 0.0, 26.415]], "atoms": "Zn 0.00 0.00 0.00; Al 2.04 -1.13 -1.11; Al -2.04 -1.13 -1.11; Al 2.17 -0.32 1.39; Al -2.17 -0.32 1.39; Al -1.98 1.69 -0.21; Al 1.98 1.69 -0.20; Sc 0.00 1.95 2.04; Sc 0.00 -2.82 0.24; Al 0.00 -1.05 3.02; Al 0.00 -1.94 -2.69; Al 0.00 3.46 -0.86; Al 2.00 -0.14 -3.62; Al -2.00 -0.14 -3.62; Al -2.06 -2.82 2.39; Al 2.06 -2.82 2.39; Al -2.00 2.54 -2.73; Al 2.00 2.54 -2.73; Sc 4.11 0.74 -1.82; Sc -4.11 0.74 -1.82; Al -2.04 0.77 4.00; Al 2.05 0.77 4.00; Al 2.02 -3.82 -1.73; Al -2.02 -3.82 -1.73; Al 2.01 4.17 0.92; Al -2.02 4.17 0.92; Al 0.00 1.64 -4.49; Sc 4.07 -2.77 0.25; Sc -4.07 -2.77 0.25; Sc -4.08 1.92 2.00; Sc 4.08 1.92 2.00; Al 4.11 -1.06 3.10; Al -4.12 -1.06 3.10; Al -2.05 3.45 3.41; Al 2.06 3.45 3.41; Al -4.09 -2.02 -2.69; Al 4.09 -2.02 -2.69; Al 4.08 3.48 -0.79; Al -4.08 3.48 -0.80; Sc 0.00 -1.09 -5.47; Sc 0.00 -3.80 4.10; Al 0.00 2.58 4.98; Sc 0.00 4.40 -3.62; Al -2.04 -2.90 -4.51; Al 2.04 -2.90 -4.51; Al -2.04 -1.97 5.01; Al 2.05 -1.97 5.01; Sc 0.00 -0.16 5.88; Al 6.13 -0.31 1.36; Al -4.08 1.66 -4.55; Al 4.08 1.66 -4.55; Al 6.13 -1.19 -1.10; Al 6.13 1.78 -0.12; Al -2.03 0.75 -6.40; Al 2.03 0.75 -6.39; Al 2.03 3.48 -5.45; Al -2.03 3.48 -5.45; Sc -4.09 -1.08 -5.45; Sc 4.09 -1.08 -5.45; Al -4.09 2.57 4.98; Al 4.09 2.57 4.98; Sc -4.09 -3.80 4.13; Sc 4.09 -3.80 4.13; Sc -4.07 4.39 -3.59; Sc 4.07 4.39 -3.59; Al -6.13 -0.16 -3.66; Al -6.13 -2.79 2.39; Sc -4.08 -0.16 5.89; Sc 4.09 -0.16 5.89; Al -6.13 2.58 -2.74; Al -2.04 1.68 6.80; Al 2.04 1.68 6.80; Al -6.13 0.77 4.01; Al 0.00 -3.83 -6.35; Al 0.00 -2.89 6.85; Al 6.13 -3.85 -1.72; Al 6.13 4.24 0.93; Al -2.04 4.44 5.96; Al 2.04 4.44 5.96; Sc 0.00 2.59 -7.32; Al -2.05 -2.01 -7.25; Al 2.05 -2.01 -7.25; Al -6.13 3.44 3.40; Al -2.04 -1.07 7.75; Al 2.04 -1.07 7.75; Al -6.13 -2.92 -4.49; Al -6.13 -1.98 5.03; Al 0.00 -0.14 -8.23; Al -4.08 -3.83 -6.35; Al 4.08 -3.83 -6.35; Al 4.08 -2.89 6.86; Al -4.08 -2.89 6.86; Sc 0.00 3.51 7.76; Al 0.00 0.76 8.65; Sc 4.08 2.58 -7.30; Sc -4.08 2.58 -7.30; Al -6.13 0.76 -6.40; Al 6.13 3.49 -5.45; Al -4.08 -0.14 -8.23; Al 4.09 -0.14 -8.23; Al -6.13 1.67 6.80; Sc 4.09 3.50 7.75; Sc -4.09 3.50 7.75; Al 2.05 4.40 -8.17; Al -2.05 4.40 -8.17; Sc 0.00 -2.91 -9.08; Al -2.04 1.66 -9.19; Al 2.05 1.66 -9.20; Al -4.09 0.76 8.65; Al 4.09 0.76 8.65; Al -6.13 4.43 5.96; Al -6.13 -2.01 -7.24; Al -2.04 -3.80 8.71; Al 2.04 -3.80 8.71; Sc 0.00 -1.97 9.61; Al -6.13 -1.07 7.75; Al -2.04 -1.01 -9.80; Al 2.05 -1.01 -9.80; Al -2.04 2.57 9.54; Al 2.04 2.57 9.54; Sc -4.09 -2.91 -9.08; Sc 4.09 -2.91 -9.08; Sc -4.09 -1.97 9.61; Sc 4.09 -1.97 9.61; Al 2.04 -0.16 10.47; Al -2.04 -0.16 10.47; Al 0.00 3.47 -10.13; Al 6.13 4.40 -8.17; Al -6.13 1.66 -9.19; Sc 0.00 0.54 -11.19; Al -6.13 -3.81 8.71; Al 0.00 4.44 10.53; Al -4.09 3.47 -10.13; Al 4.09 3.47 -10.13; Sc 0.00 1.66 11.38; Al -6.13 -1.01 -9.80; Al -6.13 2.57 9.55; Al -2.04 -3.92 -10.79; Al 2.04 -3.92 -10.79; Sc -4.09 0.54 -11.19; Sc 4.09 0.54 -11.19; Al 2.04 -2.90 11.50; Al -2.04 -2.90 11.50; Al -4.08 4.44 10.53; Al 4.09 4.44 10.53; Al 6.13 -0.16 10.47; Sc -4.08 1.66 11.39; Sc 4.09 1.66 11.39; Al -2.04 2.74 -11.84; Al 2.04 2.74 -11.84; Al 0.00 -1.10 12.43; Al -2.04 -1.83 -12.27; Al 2.04 -1.83 -12.27; Al -2.04 3.56 12.10; Al 2.04 3.56 12.10; Al -6.13 -3.92 -10.79; Al -4.09 -1.10 12.43; Al 4.09 -1.10 12.43; Al -2.04 0.65 13.10; Al 2.04 0.65 13.10; Al 6.13 -2.90 11.50; Sc 0.00 -4.02 -12.93; Al -6.13 2.74 -11.84; Al -6.13 -1.83 -12.27; Al -6.13 3.56 12.10; Sc -4.09 -4.02 -12.93; Sc 4.09 -4.02 -12.93; Al -6.13 0.65 13.10"}, "run_times": ["relaxations with the learned potential PET-MAD, which propose the guest's sites, 3 runs (108 to 168 atoms): 74 to 191 s each on 16 vCPUs (AMD EPYC).", "r²SCAN relaxation, 11 runs (108 to 168 atoms): 44 to 370 s each on 8 vCPUs (AMD EPYC).", "r²SCAN single point, with a search for lower electronic states, in the DFT code, 2 runs (108 atoms): 219 to 261 s each on 8 vCPUs (AMD EPYC).", "PBEsol stresses of the perfect crystal, for its lattice, in the DFT code (4 atoms): 5 s on 16 vCPUs (AMD EPYC).", "PBEsol single point, with a search for lower electronic states, in the DFT code, 2 runs (108 atoms): 71 to 86 s each on 8 vCPUs (AMD EPYC).", "RPBE stresses of the perfect crystal, for its lattice, in the DFT code (4 atoms): 5 s on 16 vCPUs (AMD EPYC).", "RPBE single point, with a search for lower electronic states, in the DFT code, 2 runs (108 atoms): 102 to 107 s each on 8 vCPUs (AMD EPYC).", "r²SCAN single point, with a search for lower electronic states, in the DFT code, 3 runs (168 atoms): 36 s each on one H100.", "r²SCAN single point, with a search for lower electronic states, in the DFT code, 2 runs (168 atoms): 470 to 478 s each on 16 vCPUs (AMD EPYC, Intel Xeon).", "PBEsol single point, with a search for lower electronic states, in the DFT code, 4 runs (168 atoms): 16 to 30 s each on one H200.", "RPBE single point, with a search for lower electronic states, in the DFT code, 3 runs (168 atoms): 19 to 20 s each on one H200.", "RPBE single point, with a search for lower electronic states, in the DFT code, 2 runs (168 atoms): 22 to 23 s each on one H100.", "r²SCAN relaxation, 2 runs (168 atoms): 10 s each on one H100.", "r²SCAN single point, with a search for lower electronic states, in the DFT code (168 atoms): 33 s on one H200.", "PBEsol single point, with a search for lower electronic states, in the DFT code (168 atoms): 21 s on one H100."]}